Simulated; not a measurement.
{"formula": "Pd2Al", "space_group": "Pnma", "property": "relaxed structure and ground state", "method": {"name": "PBEsol", "program": "dft", "in_general": "The crystal is relaxed with density functional theory in a plane-wave PAW code, using PBEsol, a GGA functional, with spin. DFT starts from a learned potential's guess (PET-MAD or PET-OMat) where that lies near the starting structure, and from the starting structure too where the guess goes far. A few collinear magnetic orders are tried wherever a moment survives, and the relaxation keeps the starting symmetry unless such an order lowers it. All this is at 0 K, for perfectly ordered crystals, without zero-point energy, spin–orbit coupling, a Hubbard U or long-range dispersion forces."}, "values": {"volume_Å3_per_atom": 14.13, "density_g_per_cm3": 9.39, "formation_energy_eV_per_atom": -0.844, "band_gap_eV": 0.0, "magnetic_order": "none"}, "structure": {"cell": {"a": 5.384, "b": 4.06, "c": 7.76}, "sites": [["Pd", "4c", 0.042, 0.25, 0.2138], ["Pd", "4c", 0.1664, 0.25, 0.567], ["Al", "4c", 0.1938, 0.25, 0.8959]], "relaxed_in": "PBEsol", "starting_structure": "a calculated one from the Materials Project", "before_relaxation": {"space_group": "Pnma", "cell": {"a": 5.42, "b": 4.072, "c": 7.813}, "sites": [["Pd", "4c", 0.0426, 0.25, 0.2118], ["Pd", "4c", 0.1658, 0.25, 0.5661], ["Al", "4c", 0.1946, 0.25, 0.8949]]}}, "notes_on_the_results": {"notes": ["Relaxed Pd₂Al: space group Pnma, 12 atoms in the primitive cell, 14.13 Å³ per atom, 9.39 g/cm³", "Neighbours: Pd1 has 5 Al (2 at 2.54, 1 at 2.60 and 2 at 2.85 Å) and 8 Pd at 2.75 to 2.97 Å. Pd2 has 5 Al (2 at 2.54, 2 at 2.56 and 1 at 2.85 Å) and 8 Pd at 2.81 to 2.97 Å. Al has 10 Pd at 2.54 to 2.85 Å. The shortest Al–Al distance is 3.33 Å.", "Formation energy: −0.844 eV per atom, from fcc Pd (space group Fm-3m) and fcc Al (space group Fm-3m).", "Magnetism: no moments. No lower state came from starting with parallel spins.", "Band gap (PBEsol): none, so it is a metal. The density of states at the Fermi level, averaged over about 0.1 eV, is 0.39 per eV per atom."]}, "run_times": {"this_calculation": ["PBEsol single point, 5 runs (12 atoms): from 8 s (210 k-points, spin-polarised, light settings) to 36 s (540 k-points) on 4 vCPUs (AMD EPYC), summing to 96 s.", "PBEsol relaxation, 2 runs (12 atoms): 9 s (240 k-points, 5 steps) and 19 s (540 k-points, 4 steps) on 16 vCPUs.", "PBEsol single point with band energies (12 atoms, 280 k-points, bands at 240 k-points): 21 s on 16 vCPUs (Intel Xeon).", "Together these used 19 vCPU-minutes."]}}